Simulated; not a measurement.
{"series": "Single impacts of Cl on a monolayer of WS₂, along the normal, aimed at point 1 of an evenly scattered sequence", "what_changes": "the impact's energy", "about": "These values are gathered from the members' own records, and the series may have further members that aren't given here. A pair of members is compared in the methods that have both. The methods disagree on it if two put it in opposite orders, each by more than any stated margin, and it's otherwise too close to tell if one is within that margin. Signs are counted likewise. A percentage is null where the mean size is within the margin. Agreement between methods doesn't show that they're right.", "quantities": [{"quantity": "the share of its energy that the projectile takes away, in %", "methods_and_checks": ["Each value is from one trajectory of a neutral atom into a slab at rest, by Born–Oppenheimer dynamics in VASP in the functional that is named. It hasn't been checked against measurements. The periodic cells are small, which can change what leaves and the damage. Such cells were tested against much larger ones with Ar, on a learned potential. Where either cell lost an atom off its top, both lost as many in about 70%. The counts of broken bonds differed by 28% of their mean. Bonds are judged by distance."], "members": [{"member": "5 eV", "note": "In r²SCAN: The Cl is reflected, and keeps 1.33 eV (26.7% of its energy). Nothing else leaves within 420 fs. No bond is left broken or new.", "r²SCAN": 26.7, "PBEsol": 15.5, "RPBE": 26.7}, {"member": "25 eV", "note": "In r²SCAN: The Cl hasn't left by the end, when it's 0.4 Å above the host's top, with 0.8 eV of kinetic energy. Knocked out through the back: S. An atom was still fast at the end, so the slab wasn't relaxed. Its own record lists a doubt.", "r²SCAN": 0.0}]}, {"quantity": "the projectile's greatest depth beneath the host's highest atom, in Å", "methods_and_checks": ["Each value is from one trajectory of a neutral atom into a slab at rest, by Born–Oppenheimer dynamics in VASP in the functional that is named. It hasn't been checked against measurements."], "members": [{"member": "5 eV", "r²SCAN": -1.33, "PBEsol": -1.31, "RPBE": -1.34}, {"member": "25 eV", "note": "Its own record lists a doubt.", "r²SCAN": 0.47}]}, {"quantity": "the greatest kinetic energy of any of the slab's atoms, in eV", "methods_and_checks": ["Each value is from one trajectory of a neutral atom into a slab at rest, by Born–Oppenheimer dynamics in VASP in the functional that is named. It hasn't been checked against measurements."], "members": [{"member": "5 eV", "r²SCAN": 2.16, "PBEsol": 2.6, "RPBE": 2.07}, {"member": "25 eV", "note": "Its own record lists a doubt.", "r²SCAN": 15.63}]}, {"quantity": "the potential energy at the step with the greatest force on the projectile, in eV", "methods_and_checks": ["Single points in VASP on structures from one r²SCAN trajectory for each member, counted from the slab at rest and the projectile far away. All the methods share those structures, and what an impact leaves is partly chance, so their agreement doesn't make a jump between members a trend. No such energy has been checked against a measurement."], "members": [{"member": "5 eV", "r²SCAN": 2.41, "r²SCAN+rVV10": 2.24, "PBEsol": 1.82, "RPBE": 2.86}, {"member": "25 eV", "note": "Its own record lists a doubt.", "r²SCAN": 11.1, "r²SCAN+rVV10": 10.93, "PBEsol": 10.4, "RPBE": 11.69}], "agreement": {"margin": 0.2, "all methods": {"on_each_member's_sign": {"agree": 2, "disagree": 0}, "on_each_pair's_order": {"agree": 1, "disagree": 0}}, "r²SCAN+rVV10 against r²SCAN": {"on_each_member's_sign": {"agree": 2, "disagree": 0}, "on_each_pair's_order": {"agree": 1, "disagree": 0}, "mean_difference": -0.17, "mean_absolute_difference_as_percent_of_the_mean_size": 2.5, "mean_absolute_difference_in_changes_between_members_as_percent_of_their_mean_size": 0.0}, "PBEsol against r²SCAN": {"on_each_member's_sign": {"agree": 2, "disagree": 0}, "on_each_pair's_order": {"agree": 1, "disagree": 0}, "mean_difference": -0.645, "mean_absolute_difference_as_percent_of_the_mean_size": 9.5, "mean_absolute_difference_in_changes_between_members_as_percent_of_their_mean_size": 1.3}, "RPBE against r²SCAN": {"on_each_member's_sign": {"agree": 2, "disagree": 0}, "on_each_pair's_order": {"agree": 1, "disagree": 0}, "mean_difference": 0.52, "mean_absolute_difference_as_percent_of_the_mean_size": 7.7, "mean_absolute_difference_in_changes_between_members_as_percent_of_their_mean_size": 1.6}}}]}